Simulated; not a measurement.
{"title": "Diffusion of Ca through W₂C, by W vacancies", "series": ["Ca in conducting carbides, on a metal's site", "Guests in W₂C, on the W site"], "method": "Plane-wave PAW DFT in our DFT code, in a neutral periodic cell of the ideal crystal, of fixed size, at 0 K, with no zero-point energy or spin–orbit coupling. The learned potential PET-OMat-S 1.0 proposed starting structures, and gives none of the values. r²SCAN relaxed them with quicker settings: a 2×2×2 k-mesh, a smearing of 0.2 eV, coarser grids, larger cores for a host's late metals, and plane waves that fade out around 390 eV. r²SCAN's energies are single points at those structures, on a 6×6×6 mesh (interpolated from a coarser one) with that cutoff at 390 eV and a search for lower electronic and magnetic states, and are extrapolated from a smearing of 0.1 eV to none. PBEsol, RPBE and optB86b-vdW gave single points on the coarse mesh, with spin only where r²SCAN has moments and with those structures stretched to each one's own lattice, and take r²SCAN's correction for the mesh.", "search": "The potential found 30 forms and tried 134 paths between them. r²SCAN then made 20 relaxations, screened the saddles that could matter by single points, and made 20 climbing-image elastic bands, from bent starts. No saddle's vibrations were calculated. The search allows one vacancy, within 5.3 Å of the guest, and at most one host atom on a wrong site, so it leaves out clusters of vacancies. This is diffusion through the perfect lattice, while in a real film grain boundaries are often much faster.", "definitions": "The migration barrier is the highest saddle of the lowest path found on which the guest can travel without end, over the defect's lowest form. The pair has to travel as a whole, so the vacancy must also get round the guest, or leave it and come back. A binding energy is positive where the two attract. The activation energies are the highest saddle over the lone guest on its site, with and without the cost of making the vacancy, and hold at low temperature while few guests are paired. But where a vacancy costs less than the binding energy, most guests on these sites are paired in equilibrium, so the one with equilibrium vacancies counts from the pair, and equals the migration barrier. Clusters aren't allowed for. A guest that prefers another sort of site has to pay that difference too. A removed host atom goes to a reservoir at either of two limits. Each is where the host meets that pure element (body-centred cubic W; diamond) or, if that comes first, where the other element's vacancies cost nothing. Each method has its own limits, which are named as in r²SCAN. These are outer bounds, which ignore antisites, the host's other compounds and any that the guest would form. A relaxation volume is by how much the defect would swell the crystal at a fixed shape (which the bulk modulus also assumes), and directions are on the conventional cell's three axes.", "known_errors": "Against measurements, the main method's activation energies with equilibrium vacancies, taken at a pure element's chemical potential or midway between the two and not at these records' narrower limits, were 51% off on average (2.25 eV, and at worst 101% too high, for Mo in MoSi₂) for 10 cases in TiC, ZrC, NbC, NiAl, MoSi₂, TiSi₂, CoSi₂ and TiN, and 9 were too high. That misses our mark for the values. The other functionals erred alike. The cell's size and the search's limits explain a part. The rest, which wasn't tested, is probably that real samples are off stoichiometry, and diffuse by clusters of defects or along boundaries. So diffusion in a real film may be many decades faster. The barrier wasn't checked apart from the other terms. In tests, a final mesh 1.6 times as dense moved 9 barriers by 0.01 eV on average (0.4% of their size, and 0.03 eV at most), and 21 vacancies' formation energies by 0.03 eV on average (1.4% of their size, and 0.13 eV at most). Cells of twice the size moved 14 barriers by 0.09 eV on average (3.0% of their size, and 0.39 eV at most), and 12 vacancies' formation energies by 0.07 eV on average (2.3% of their size, and 0.29 eV at most). VASP in our DFT code's place moved 7 barriers by 0.01 eV on average (0.3% of their size, and 0.02 eV at most), and 4 vacancies' formation energies by 0.01 eV on average (0.3% of their size, and 0.02 eV at most). The search can miss a lower path or form. Of 53 routes that a test searched again, twice as hard and with other potentials, 4 ended with a saddle or a resting form over 0.1 eV lower, and 2 with one that much higher, by up to 23% of the barrier. Binding energies are less sure in proportion. The denser mesh moved 7 of them by 0.03 eV on average (9% of their size, and 0.06 eV at most), and the larger cells moved 10 by 0.04 eV (10%, and 0.14 eV at most).", "host": {"name": "W₂C", "structure": "ε-Fe₂N type, a hexagonal metal with half its octahedral holes filled", "space_group": "P-31m (162)", "r²SCAN lattice constants, Å": [5.226, 5.226, 4.745], "r²SCAN bulk modulus, GPa": 352, "supercell": "108 sites, at least 11.48 Å from their images", "formation energy, eV per atom": {"r²SCAN": -0.03, "PBEsol": -0.08, "RPBE": -0.05, "optB86b-vdW": -0.07}, "r²SCAN mean Bader charges, e": {"W": 0.89, "C": -1.78}, "r²SCAN chemical potentials, in eV from the pure elements'": {"W-rich": {"W": 0.0, "C": -0.08}, "C-rich": {"W": -0.04, "C": 0.0}}}, "values": {"migration barrier, eV": {"r²SCAN": 3.56, "PBEsol": 3.67, "RPBE": 3.42, "optB86b-vdW": 3.51}, "vacancy's formation energy, eV": {"against pure W": {"r²SCAN": 1.42, "PBEsol": 1.89, "RPBE": 1.39, "optB86b-vdW": 1.73}, "W-rich": {"r²SCAN": 1.42, "PBEsol": 1.87, "RPBE": 1.37, "optB86b-vdW": 1.7}, "C-rich": {"r²SCAN": 1.38, "PBEsol": 1.76, "RPBE": 1.31, "optB86b-vdW": 1.63}}, "activation energy with equilibrium vacancies, eV": {"W-rich": {"r²SCAN": 4.37, "PBEsol": 4.99, "RPBE": 4.28, "optB86b-vdW": 4.67}, "C-rich": {"r²SCAN": 4.33, "PBEsol": 4.89, "RPBE": 4.23, "optB86b-vdW": 4.59}}, "binding energy of the lowest pair, eV": {"r²SCAN": 0.61, "PBEsol": 0.54, "RPBE": 0.5, "optB86b-vdW": 0.55}, "activation energy at a fixed concentration of vacancies, eV": {"r²SCAN": 2.95, "PBEsol": 3.13, "RPBE": 2.92, "optB86b-vdW": 2.96}, "r²SCAN binding energy of a pair 5.17 Å apart, partly with the quicker settings, eV": 0.0, "the path's highest hop that moves the guest": {"note": "Only converged hops that the travel needs count here, and not any that merely lead to its start, so the printed path can have a higher one.", "in which": "the guest moves 2.45 Å", "its top over the lowest pair, eV": {"r²SCAN": 1.82, "PBEsol": 1.79, "RPBE": 1.66, "optB86b-vdW": 1.77}}, "directions": "That barrier is for travel along [0 0 1] or any equivalent. A vacancy that goes further than 5.3 Å from the guest wasn't tried, and might open more directions at that barrier.", "migration barrier in all three dimensions (an upper bound), eV": {"r²SCAN": 3.71, "PBEsol": 3.74, "RPBE": 3.56, "optB86b-vdW": 3.66}, "agreement": "r²SCAN, PBEsol, RPBE and optB86b-vdW put the migration barrier from 3.42 to 3.67 eV, a spread of 7% of r²SCAN's value."}, "rates": {"about": "Each is log₁₀ of a rate in s⁻¹, as ν exp(−E/kT) with that functional's energy. ν is 2.9 THz, the frequency in a sine-shaped well of the limiting hop's r²SCAN height, length and mass. That leaves out the entropy and the number of equivalent hops, which can add two or more decades, and an error of 0.1 eV is 0.75 decades at 400 °C.", "one pair's passages over the highest saddle": {"100 °C": {"r²SCAN": -35.6, "PBEsol": -37.1, "RPBE": -33.7, "optB86b-vdW": -35.0}, "400 °C": {"r²SCAN": -14.2, "PBEsol": -15.0, "RPBE": -13.1, "optB86b-vdW": -13.8}, "800 °C": {"r²SCAN": -4.3, "PBEsol": -4.8, "RPBE": -3.6, "optB86b-vdW": -4.0}}}, "the lowest form, in r²SCAN": {"form": "The guest lies off the sites, 1.45 Å from the nearest. Empty sites: W (1.4 Å from the guest), W (1.5 Å from the guest).", "guest's nearest atoms' distances, Å": {"C": [2.53, 2.54, 2.68, 2.68, 2.7, 2.7], "W": [2.77, 2.77, 2.77, 2.77]}, "guest's Bader charge, e": 1.27, "guest's Bader volume, Å³": 11.0, "guest's moment, μB": 0.0, "relaxation volume, Å³": -0.5, "atoms around the guest (x y z from it, Å)": "C -1.26 -2.19 0.04; C 1.27 2.20 -0.01; C 1.30 -0.71 -2.23; C -1.26 0.77 -2.23; C -1.29 0.72 2.26; C 1.27 -0.76 2.26; W -0.46 2.46 -1.19; W 2.36 0.83 -1.19; W -2.35 -0.82 1.22; W 0.47 -2.44 1.22; W -3.05 0.79 -1.16; W 2.20 -2.25 -1.16; W -2.19 2.26 1.19; W 3.05 -0.77 1.19"}, "the highest saddle, in r²SCAN": {"on a hop in which": "an atom of W moves 3.03 Å", "that atom's nearest atoms' distances, Å": {"C": [2.02, 2.29, 2.39], "W": [2.49]}, "guest's nearest atoms' distances, Å": {"C": [2.23, 2.29, 2.33]}, "guest's Bader charge, e": 1.22, "guest's Bader volume, Å³": 10.4, "guest's moment, μB": 0.01, "relaxation volume, Å³": 4.7, "atoms around the guest (x y z from it, Å)": "C -1.01 -1.59 1.21; C 1.73 0.08 -1.50; C -1.01 1.58 -1.37; W -1.92 0.00 2.18; W 0.79 1.65 2.33; W -0.07 -2.99 -0.02; W 2.57 1.56 -0.18; W 0.74 1.58 -2.55; W -0.17 3.09 -0.16; W 2.70 -1.45 -0.46; W 0.82 -1.44 -2.65; W -2.76 1.56 -0.18; W -2.79 -1.50 -0.11; W -1.89 0.11 -2.60; W 1.91 -2.07 1.82"}, "path": {"about": "Energies here are r²SCAN's with the quicker settings, over form A, which is the lowest with the final ones. These hops can be repeated without end, and each round advances the guest by 4.75 Å along [0 0 1] on average.", "forms": {"A": {"energy, eV": 0.0, "form": "The guest lies off the sites, 1.45 Å from the nearest. Empty sites: W (1.4 Å from the guest), W (1.5 Å from the guest)."}, "B": {"energy, eV": 0.51, "form": "The guest is on a site of W, 0.06 Å from its centre. Empty site: W (5.2 Å from the guest)."}, "C": {"energy, eV": 0.73, "form": "The guest is on a site of W, 0.06 Å from its centre. Empty site: W (5.1 Å from the guest)."}, "D": {"energy, eV": 0.84, "form": "The guest is on a site of W, 0.25 Å from its centre. Empty site: W (2.8 Å from the guest)."}, "E": {"energy, eV": 0.81, "form": "The guest is on a site of W, 0.16 Å from its centre. Empty site: W (2.9 Å from the guest)."}, "F": {"energy, eV": 0.61, "form": "The guest is on a site of W, 0.06 Å from its centre. Empty site: W (5.1 Å from the guest)."}, "G": {"energy, eV": 0.68, "form": "The guest is on a site of W, 0.26 Å from its centre. Empty site: W (2.7 Å from the guest)."}, "H": {"energy, eV": 0.79, "form": "The guest is on a site of W, 0.07 Å from its centre. Empty site: W (5.2 Å from the guest)."}, "I": {"energy, eV": 0.75, "form": "The guest is on a site of W, 0.13 Å from its centre. Empty site: W (2.8 Å from the guest)."}}, "hops": [{"from": "B", "to": "C", "in which": "an atom of W moves 2.79 Å", "top, eV": 2.85}, {"from": "C", "to": "D", "in which": "an atom of W moves 2.75 Å", "top, eV": 3.06}, {"from": "D", "to": "E", "in which": "the guest moves 2.69 Å", "top, eV": 2.22}, {"from": "E", "to": "F", "in which": "an atom of W moves 2.83 Å", "top, eV": 2.76}, {"from": "F", "to": "G", "in which": "an atom of W moves 3.03 Å", "top, eV": 3.6}, {"from": "G", "to": "G", "in which": "the guest moves 2.45 Å", "top, eV": 1.8}, {"from": "G", "to": "F", "in which": "an atom of W moves 3.03 Å", "top, eV": 3.6}, {"from": "F", "to": "E", "in which": "an atom of W moves 2.83 Å", "top, eV": 2.76}, {"from": "E", "to": "H", "in which": "an atom of W moves 2.92 Å", "top, eV": 3.29}, {"from": "H", "to": "I", "in which": "an atom of W moves 2.91 Å", "top, eV": 3.57}, {"from": "I", "to": "I", "in which": "the guest moves 2.71 Å", "top, eV": 1.23}, {"from": "I", "to": "H", "in which": "an atom of W moves 2.91 Å", "top, eV": 3.57}, {"from": "H", "to": "E", "in which": "an atom of W moves 2.92 Å", "top, eV": 3.29}, {"from": "E", "to": "D", "in which": "the guest moves 2.69 Å", "top, eV": 2.22}, {"from": "D", "to": "C", "in which": "an atom of W moves 2.75 Å", "top, eV": 3.06}, {"from": "C", "to": "B", "in which": "an atom of W moves 2.79 Å", "top, eV": 2.85}]}, "run_times": ["r²SCAN relaxation of the perfect supercell, in our DFT code (108 atoms): 67 s on 16 vCPUs (AMD EPYC).", "r²SCAN single points at the full cutoff, on the fine mesh with a search for lower electronic states, and on the coarse mesh, in our DFT code, 2 runs (107 to 108 atoms): 390 to 398 s each on 32 vCPUs (AMD EPYC, Intel Xeon).", "single points in PBEsol, RPBE, optB86b-vdW, in our DFT code, 2 runs (107 to 108 atoms): 149 to 164 s each on 8 vCPUs (AMD EPYC).", "relaxations of a reference crystal or molecule in each functional, in our DFT code, 8 runs (1 to 9 atoms): 4 to 70 s each on 8 vCPUs (AMD EPYC, Intel Xeon 6975P-C).", "a search for forms and paths with the learned potential PET-OMat-S 1.0, which only proposes structures (107 atoms): 1,350 s on 8 vCPUs (AMD EPYC).", "a stretch of the search for the lowest path, which is many r²SCAN relaxations and elastic bands, in our DFT code (107 atoms): 379 s on one H100.", "r²SCAN single points at the full cutoff, on the fine mesh with a search for lower electronic states, and on the coarse mesh, in our DFT code, 8 runs (107 to 108 atoms): 28 to 42 s each on one H100.", "single points in PBEsol, RPBE, optB86b-vdW, in our DFT code, 2 runs (107 to 108 atoms): 9 to 59 s each on one H100.", "a search for single sites' forms with the learned potential PET-OMat-S 1.0, which only proposes structures, 2 runs (107 to 108 atoms): 66 to 412 s each on 4 vCPUs (AMD EPYC).", "r²SCAN relaxations of one site, in our DFT code, 2 runs (107 to 108 atoms): 100 to 577 s each on 8 vCPUs (AMD EPYC, AMD EPYC 9755)."]}